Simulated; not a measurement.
{"film": "MoSi2", "face": "tetragonal MoSi₂(112)", "precursor": "MoF5", "co_reactants": ["SiH4"], "about": "A calculated cycle of thermal atomic layer deposition (ALD), in growth on one face of the film itself, so it says nothing of nucleation on another material. Its values are calculated, and use a measurement only where they say so. The precursor and the process may never have been tried, and volatility wasn't calculated. * marks an adsorbed species, (g) a gas and (s) a solid. Formulas show which atoms are joined, and no multiple bonds.", "caveat": "In rev-vdW-DF2's tests of this slab with Cl, CO and an adatom, a finer k-mesh than the energies' moved an energy of adsorption by up to 0.02 eV (1.8%), a wider cell (where the site was the same) by 0.03 eV (2.3%), and more held layers by 0.09 eV (7.4%), where the percentages are of those energies' mean size. Its outer atoms shift off their symmetric places, in patterns that lie within 0.02 eV a cell of one another. The film is taken to be this form of the crystal, though it may grow in another, or be amorphous.", "series": ["Thermal ALD on tetragonal MoSi₂(112) with SiH4, in which the metal's precursor changes", "Thermal ALD on tetragonal MoSi₂(112) from MoF5, in which the co-reactant changes", "Thermal ALD from MoF5 and SiH4, in which the film or its face changes"], "conditions": "MoF5 at 10 Pa for 2 s, then SiH4 at 100 Pa for 10 s, each followed by 5 s in vacuum. Single MoF5 units are in equilibrium with larger molecules, which are taken to land as such units with no barrier.", "method": {"slab": "The slab was cut from the crystal at rev-vdW-DF2's lattice (a = 3.215, c = 7.867 Å), and is 8.3 Å thick, with its lowest 57% of atoms held and Si outermost. In rev-vdW-DF2 it had the lowest surface energy of 19 endings of 9 low-index faces that aren't polar, each in its smallest cell, at chemical potentials midway between those of the film's equilibria with its two neighbouring solids.", "dft": "Plane-wave PAW DFT in our DFT code. Each adsorbed fragment and each step was calculated alone on a slab about 11 to 14 Å wide. Learned potentials proposed poses and paths, and rev-vdW-DF2 gave the structures and the adsorbates' harmonic vibrations. r²SCAN+rVV10, optB88-vdW and RPBE are single points on those. optB88-vdW is close kin to rev-vdW-DF2, so their agreement shows little. RPBE has no dispersion, and can leave a molecule unbound on those structures, which acts as a false barrier to its landing, so its kinetics means little for bulky precursors.", "network": "The steps were listed by rule: the loss of each ligand, the scissions of small fragments, chosen transfers of H and of ligands, and the ways to volatile products. A step outside that list may be faster. A metal complex or silane that any of our cycles doses is taken only in the pose in which it lands, even where a step makes it on the face. Some have a form that is lower by 0.2 to about 2 eV, so such a step can be far too slow.", "rates": "Harmonic transition-state theory, on the adsorbates' own modes less a saddle's lowest, with those under 50 cm⁻¹ raised to that, and ideal gases with their full entropy. There's no tunnelling, and equivalent paths count once. Diffusion and a molecule's landing in its adsorbed state are assumed to have no barrier. An atom joins or leaves a solid, with no barrier, as a bare adatom. On a flat face a lone one usually lies well above the solid, so the last ligand may leave more easily at a real step or island. A metal atom can also do so with one of the face's O, as at a kink, and in a further run with one halogen. Either can give etching, which may or may not be real. Where DFT's layers of a compound film's own elements, or of Al or Zn, gather into islands, atoms also pass straight between those and the solids, which can speed etching as well as growth, though a step's values are a lone adatom's. Other atoms first have to leave theirs.", "simulation": "Our own mean-field rate equations, with 15 sites a nm² and nothing fitted to measurements, ran from the clean face for up to 100 cycles. Residues can go on building up for thousands, so even a growth that isn't marked as still changing may later fall, or stop. By-products never return, one with a metal, Si or B but no C or H leaves no faster than its vapour pressure in that functional allows (where it isn't also a reactant, and the calculated solids and 100 Pa of O2 can make it up; RPBE's is often many powers of ten above the others', and can give false etching), and the face keeps its structure. In a cycle, residues stay on top and block the face, and a solid that their chemical potentials favour is only noted. The precursor was also run by itself, on the steps that all its cycles on this face share, and once more with its metal's carbides, nitrides, oxides and phosphides free to grow and one atomic layer of the film within reach. Any carbon of its own can also become graphite, with no barrier, in a third such run, and in no other. In those three its own O, and its N except on a nitride, are crowded as its other fragments are. No other solid has a surface of its own, so the model can miss the growth of an oxide that ends a real window. The cycles ended sooner only where they repeated exactly, or were very slow to integrate. Any others are marked as still changing if their deposit varied by over 5% plus 0.005 atoms a nm² in the last 30, unless they swing. A swing's mean can depend on the time steps. The metal and each calculated compound of the film's two elements can grow, with no barrier to nucleation or to mixing, though a bare metal atom reaches a compound only through its pure solid, and one atomic layer of the earlier film can react in each cycle, or in the whole of a reactant's run by itself. Many windows rest on that depth. Si or B that nothing takes up stays adsorbed, so its dose limits itself by assumption. Bare foreign adatoms that are under 1e-20 a site name no solid, unless the face also holds islands of them, or bare carbon chains.", "crowding": "A fragment's binding weakens as in DFT's layers of it, or of one with the same two or more atoms other than H, and steeply beyond the densest, which a small cell can make too sharp for a large ligand. Any other, and NH3, is raised by the layer's spreading pressure times its van der Waals footprint, and if it's volatile by at most its binding. Any attraction in DFT's layers is left out, unless single atoms gather into islands. A gas with a calculated vapour pressure counts as volatile above 1e-4 Pa, a sharp switch that can itself start or stop the growth. Only this cycle's own layers lend their curves, so another cycle on this face may crowd the same fragment differently. A molecule that may lie on top of the layer takes almost no room, so one that evaporates slowly can pile up past a layer. A metal complex's saddle is raised as its reactants are, and any other by the mean of its two sides. There are no hydrogen bonds between unlike species, so NH3 and H2O are hindered too much. In 5678 of our rev-vdW-DF2 calculations of a fragment or a saddle in a layer of another, made after this rule was chosen, the mean rise was 0.52 eV, and 0.80 eV by this rule, whose mean error was 0.50 eV (77% of the rises' mean size). 40% of those layers were of O, CO, Cl or F, and 75% on pure metals. A full layer can jam, since a step's products need their whole size in it, which can give a false lack of growth. Growth can be very sensitive to those sizes: making one residue 7% smaller cut one cycle's a hundredfold, and giving fragments that differ only in H their own sizes, in place of one, moved some onsets by over 200 K, in several functionals alike. The model also assumes that H crowds only H, that bare metal atoms crowd only each other, that a co-reactant's own O, N, halogen, Si, B, Al or Zn species crowd only each other (but for O beside a halide or oxide precursor), and that all the rest crowd each other. In DFT's layers those groups do crowd each other. The assumption stands in for a real layer's defects and for reactions on top of it, so the groups' amounts can add up to more than a real face holds. One further run has a single group."}, "checks_against_measurements": ["This model missed our pass mark against published processes (70% of each outcome right, and temperatures within 50 K, better than guessing their median and 75% in order). So did an earlier version, whose cases guided its changes. It ran at its own doses, on flat faces, and is fitted to no case, but wasn't built blind to any. Growth counted, self-limited or not, at any temperature that the paper tried, unless one foreign solid stayed favoured. The figures are rev-vdW-DF2's. Its new cases are too few for a pass. Of 6 processes that grew the metal, it grew it in 3, but all of those are just old cases with one more dose. In 6 that grew an oxide or a nitride, it grew no metal, but nothing else either. For 7 precursors, its temperatures of decomposition were a mean 219 K from the published ones (42% of the absolute temperature; +162 K with its sign), or 120 K (23%; +40 K) if their carbon can become graphite, against 85 K for guessing their median. Many of the published ones are only upper bounds, and one is disputed. On the old cases, which are no test of the changes, it grew the metal in 19 of the 24 that did (RPBE in 4, and rev-vdW-DF2 in 2 if every adsorbate crowds every other), and wrongly in 3 of the 11 that didn't. It was off by 78 K (16%; +58 K) in 18 lowest reported temperatures of growth, against 47 K for guessing, and by 267 K (50%; +255 K) in 8 of decomposition, or 126 K (24%; +37 K) with graphite, against 86 K. Temperatures outside 50 to 650 °C count as those ends, and without graphite 9 of the 15 precursors didn't decompose below 650 °C. Most of the processes that grew the metal burn the ligands of Ru, Rh or Ir, and none confirms the model's growth from a chloride, or of a silicide or an aluminide.", "Against the tabulated enthalpies of 26 whole reactions of 12 precursors (halides, carbonyls and RuO₄), for each molecule of precursor, the mean absolute error was 1.57 eV (47% of the mean size) in rev-vdW-DF2, 1.59 (47%) in r²SCAN+rVV10, 1.94 (57%) in optB88-vdW and 1.76 (52%) in RPBE. Every one was too far uphill in every method, so the methods' spread doesn't show this error. VASP repeated three of them in all but RPBE, and was a further 0.05 to 0.36 eV uphill (2% to 13% of the error). In rev-vdW-DF2, 93 differences between them of over 0.3 eV (5.1 on average) were 15% off, and 95% had the right sign. So rev-vdW-DF2 missed our pass mark (0.5 eV and 15%). For 3 that burn two precursors' ligands, the mean absolute error was 5.53 eV (8.9% of the mean size) in rev-vdW-DF2, 4.46 (7.1%) in r²SCAN+rVV10, 5.67 (9.1%) in optB88-vdW and 4.88 (7.8%) in RPBE. So rev-vdW-DF2 missed our pass mark (the same).", "Against 15 barriers of small molecules on Ru, Rh, Ir and NiAl, derived from measurements (three are those of functionals that match molecular beams, one of them RPBE), the mean absolute error was 0.41 eV (46% of the mean size) in rev-vdW-DF2, 0.50 (55%) in r²SCAN+rVV10, 0.35 (39%) in optB88-vdW and 0.16 (18%) in RPBE. On average rev-vdW-DF2 put the 7 from the gas 0.56 eV (77%) too low, the 5 splittings on the surface 0.29 eV (31%) too low and the 3 recombinations 0.28 eV (22%) too high. In rev-vdW-DF2, 29 differences between them of over 0.2 eV (0.87 on average) were 58% off, and 86% had the right sign. So rev-vdW-DF2 missed our pass mark (0.2 eV and 25%, with differences under 50% off and 85% right in sign). RPBE met it. Trends between faces are barely tested. No measured case had a halogen, a precursor or a large ligand, or was on Mo or a silicide.", "Against 9 binding energies of H, O and small molecules on Ru, Rh and Ir, derived from measurements, the mean absolute error was 0.33 eV (29% of the mean size) in rev-vdW-DF2, 0.49 (43%) in r²SCAN+rVV10, 0.33 (29%) in optB88-vdW and 0.29 (25%) in RPBE. In rev-vdW-DF2, all of them were too strong. RPBE's error is mostly that of NH₃ and two alkanes, which it binds too weakly or not at all. In rev-vdW-DF2, 7 differences between them of over 0.2 eV (0.61 on average) were 25% off, and 100% had the right sign. So rev-vdW-DF2 missed our pass mark (0.2 eV and 25%, with differences under 50% off and 85% right in sign). Trends between faces are barely tested. No measured case had a halogen, a precursor or a large ligand, or was on Mo or a compound."], "this_network": {"fragments": 27, "steps": {"with a saddle": 30, "with no saddle on their lowest proposed path": 3, "with an estimated top": 2, "dropped, since a fragment of theirs falls apart by itself": 1}, "layers": 7}, "how_steps_are_given": "Each functional's list is the reaction energy and the barrier (electronic, in eV), and log10 of the rate constant per second at 200, 300 and 400 °C. All are for the bare face, and count from reactants that lie apart, so crowding changes them. A rate is the constant times each reactant's coverage, and a landing's is for one site at its dose's pressure. The bonds and the prefactor are rev-vdW-DF2's, and the prefactor goes with the electronic barrier at 300 °C. The lists of fastest steps rank only scissions, chosen transfers and desorption, and not additions or most other reverse steps, which may be faster.", "cycle": {"simulation": "rev-vdW-DF2's at 50 °C", "outcome": "unlimited growth, off the film's composition", "its last cycle's balance for each Mo atom, to two figures, without traces but with side reactions, which an endless supply of gas can make huge": "1.1 [MoF5]2(g) + 3.7 MoF5(g) → Mo(s) + 5 MoF6(g)", "doubt": "For its gases to leave at 50 °C, the model's crowding has to weaken their binding: MoF6's by at least 1.4 eV. On a real face they may stay, or react in another way.", "route": "One closed route along that cycle's net flows, for one unit of Mo. Others run beside it, so its net reaction needn't be the balance. On balance this route takes up no SiH4.", "net": {"reaction": "3 [MoF5]2(g) → Mo(s) + 5 MoF6(g)", "electronic energy, and free energy at 200, 300 and 400 °C with each gas at 1 bar, in eV": {"rev-vdW-DF2": [-0.24, -1.09, -1.23, -1.37], "r²SCAN+rVV10": [1.46, 0.62, 0.47, 0.33], "optB88-vdW": [0.3, -0.54, -0.69, -0.83], "RPBE": [-0.28, -1.12, -1.27, -1.41]}, "agreement": "The functionals disagree on the sign at 300 °C, where they differ by up to 1.74 eV, or 190% of its mean size.", "by_other_methods": {"about": "Enthalpy at 298 K, partly from measurement. The gases and the solid's free atoms are in each method, in Gaussians, with rev-vdW-DF2's vibrations. The atoms condense by their elements' measured enthalpies of sublimation (CRC Handbook, 2000), and a compound forms from its elements in rev-vdW-DF2. It has no spin–orbit coupling, whose lowering of a heavy atom would put deposition further downhill. No rate or simulation uses it. Against the tabulated enthalpies of 12 reductions of gaseous halides and oxides by H₂, the mean absolute error was 0.46 eV (20% of the mean size) in ωB97M-V, 0.55 (23%) in ωB97M(2) and 0.35 (15%) in CCSD(T). So ωB97M-V missed our pass mark (0.5 eV and 15%). On the 26 reactions by which the slabs' methods were checked, the mean absolute error was 0.72 eV (21% of the mean size) in ωB97M-V, 0.85 (25%) in ωB97M(2) and 0.32 (9.4%) in CCSD(T). On the 3 that burn ligands, the mean absolute error was 1.68 eV (2.7% of the mean size) in ωB97M-V, 1.68 (2.7%) in ωB97M(2) and 0.32 (2.1%) in CCSD(T) (on the 1 that gave a value). No scored case had Rh or Ir.", "enthalpy_at_25_°C_eV": {"CCSD(T)": 2.92, "ωB97M-V": 3.06, "ωB97M(2)": 2.49}}}, "doses": [{"dose": "MoF5", "sum": "3 [MoF5]2(g) → Mo(s) + 5 MoF6(g)", "steps": [{"step": "[MoF5]2(g) → 2 MoF5*", "times": "3", "rev-vdW-DF2": [-4.43, 0.0, 0.2, -1.7, -3.0], "r²SCAN+rVV10": [-5.47, 0.0, 2.9, 0.8, -0.9], "optB88-vdW": [-4.58, 0.0, 1.1, -0.9, -2.3], "RPBE": [-3.0, 0.0, -6.3, -7.0, -7.5]}, {"step": "MoF5* → MoF4* + F*", "note": "In DFT further bonds parted beyond its top.", "rev-vdW-DF2": [-0.96, 0.16, 10.9, 11.2, 11.4], "r²SCAN+rVV10": [-0.97, 0.27, 9.8, 10.3, 10.6], "optB88-vdW": [-0.94, 0.16, 10.9, 11.2, 11.4], "RPBE": [-1.08, 0.19, 10.5, 10.9, 11.1], "bonds_at_the_saddle": "Mo–F 2.96 Å", "log10_prefactor": 12.6}, {"step": "MoF4* → MoF3* + F*", "rev-vdW-DF2": [-1.14, 0.09, 11.4, 11.6, 11.7], "r²SCAN+rVV10": [-0.86, 0.23, 9.9, 10.3, 10.6], "optB88-vdW": [-1.03, 0.1, 11.3, 11.5, 11.6], "RPBE": [-1.03, 0.24, 9.8, 10.3, 10.6], "bonds_at_the_saddle": "Mo–F 2.27 Å", "log10_prefactor": 12.3}, {"step": "MoF3* → MoF2* + F*", "note": "In DFT further bonds parted beyond its top.", "rev-vdW-DF2": [-0.35, 0.06, 12.3, 12.5, 12.5], "r²SCAN+rVV10": [-0.31, 0.1, 12.0, 12.1, 12.3], "optB88-vdW": [-0.5, 0.04, 12.5, 12.6, 12.7], "RPBE": [-0.39, 0.02, 12.8, 12.8, 12.8], "bonds_at_the_saddle": "Mo–F 2.65 Å", "log10_prefactor": 13.0}, {"step": "MoF2* → MoF* + F*", "note": "Its lowest proposed path had no saddle. Any further barrier is the height of a pose on that path over the lowest one.", "rev-vdW-DF2": [-2.16, 0.0, 13.0, 13.1, 13.1], "r²SCAN+rVV10": [-2.35, 0.0, 13.0, 13.1, 13.1], "optB88-vdW": [-2.0, 0.0, 13.0, 13.1, 13.1], "RPBE": [-2.42, 0.0, 13.0, 13.1, 13.1], "log10_prefactor": 13.1}, {"step": "MoF* → Mo* + F*", "rev-vdW-DF2": [0.08, 0.64, 5.5, 6.7, 7.5], "r²SCAN+rVV10": [0.02, 0.63, 5.7, 6.8, 7.6], "optB88-vdW": [0.08, 0.65, 5.4, 6.6, 7.4], "RPBE": [0.11, 0.72, 4.7, 6.0, 6.9], "bonds_at_the_saddle": "Mo–F 2.05 Å", "log10_prefactor": 12.3}, {"step": "MoF5* + F* → MoF6*", "times": "5", "rev-vdW-DF2": [1.19, -2.5, 0.3, 2.4], "r²SCAN+rVV10": [1.44, 1.87, -6.2, -2.7, -0.2], "optB88-vdW": [1.14, 1.49, -2.1, 0.6, 2.6], "RPBE": [0.88, 1.28, 0.1, 2.5, 4.2], "bonds_at_the_saddle": "Mo–F 3.31 Å", "log10_prefactor": 13.8}, {"step": "MoF6* → MoF6(g)", "times": "5", "rev-vdW-DF2": [2.46, 2.46, -10.7, -6.3, -3.2], "r²SCAN+rVV10": [3.16, 3.16, -18.1, -12.4, -8.4], "optB88-vdW": [2.69, 2.69, -13.1, -8.3, -4.9], "RPBE": [1.92, 1.92, -4.9, -1.5, 0.8], "log10_prefactor": 15.3}, {"step": "Mo* → Mo(s)", "reaction_energy_eV": {"rev-vdW-DF2": -0.7, "r²SCAN+rVV10": -0.64, "optB88-vdW": -0.71, "RPBE": -0.48}}]}]}, "competing_reactions": {"fastest_steps_of_each_reactant_and_ligand": {"MoF5*": [{"step": "MoF5* → MoF4* + F*", "values": "as above"}, {"step": "MoF5* + Si* → MoF4* + SiF*", "note": "In DFT further bonds parted beyond its top.", "rev-vdW-DF2": [-0.33, 7.4, 8.5, 9.2], "r²SCAN+rVV10": [-0.37, 0.97, 3.0, 4.8, 6.1], "optB88-vdW": [-0.29, 0.57, 7.3, 8.3, 9.1], "RPBE": [-0.42, 0.65, 6.4, 7.6, 8.5], "bonds_at_the_saddle": "Mo–F 2.06 Å, F–Si 2.10 Å", "log10_prefactor": 13.3}, {"step": "MoF5* + SiH3* → MoF4* + SiH3F*", "note": "Its lowest proposed path had no saddle. Any further barrier is the height of a pose on that path over the lowest one. In DFT further bonds parted beyond its top.", "rev-vdW-DF2": [0.16, 0.47, 6.8, 7.6, 8.2], "r²SCAN+rVV10": [0.3, 0.84, 2.8, 4.3, 5.4], "optB88-vdW": [0.18, 0.62, 5.1, 6.3, 7.0], "RPBE": [0.08, 0.67, 4.6, 5.8, 6.7], "log10_prefactor": 11.7}, {"step": "MoF5* → MoF5(g)", "rev-vdW-DF2": [2.75, 2.75, -10.2, -5.3, -1.9], "r²SCAN+rVV10": [3.41, 3.41, -17.3, -11.1, -6.8], "optB88-vdW": [2.87, 2.87, -11.5, -6.4, -2.8], "RPBE": [1.73, 1.73, 0.6, 3.7, 5.8], "log10_prefactor": 18.9}], "SiH4*": [{"step": "SiH4* → SiH4(g)", "rev-vdW-DF2": [0.23, 0.23, 11.5, 11.7, 11.8], "r²SCAN+rVV10": [0.22, 0.22, 11.5, 11.8, 11.9], "optB88-vdW": [0.28, 0.28, 11.0, 11.3, 11.5], "RPBE": [-0.1, 0.0, 13.0, 13.1, 13.1], "log10_prefactor": 13.7}, {"step": "SiH4* → SiH3* + H*", "rev-vdW-DF2": [-1.08, 0.46, 6.4, 7.2, 7.7], "r²SCAN+rVV10": [-1.25, 0.39, 7.2, 7.8, 8.3], "optB88-vdW": [-1.06, 5.5, 6.4, 7.0], "RPBE": [-1.09, 0.6, 5.0, 6.0, 6.7], "bonds_at_the_saddle": "Si–H 1.83 Å", "log10_prefactor": 11.2}, {"step": "SiH4* + F* → SiH3* + HF*", "rev-vdW-DF2": [0.9, 1.93, -8.2, -4.8, -2.4], "r²SCAN+rVV10": [0.94, 2.02, -9.2, -5.6, -3.1], "optB88-vdW": [0.99, 2.05, -9.5, -5.9, -3.3], "RPBE": [0.83, 2.05, -9.5, -5.9, -3.3], "bonds_at_the_saddle": "Si–H 1.87 Å, H–F 1.26 Å", "log10_prefactor": 12.1}]}, "the_precursor_alone": {"about": "One dose and purge of the precursor on the clean face at 400 °C, in rev-vdW-DF2's simulation.", "gases_given_off_less_taken_up_per_nm2": {"MoF5(g)": -7600, "MoF6(g)": 3900, "MoF4(g)": 3600, "SiF4(g)": 7.9, "MoF3(g)": 0.17}, "left_on_each_nm2": {"F*": 13}, "one_of_its_routes": "MoF5(g) → 1/2 MoF6(g) + 1/2 MoF4(g)", "steps": [{"step": "MoF5(g) → MoF5*", "rev-vdW-DF2": [-2.75, 0.0, 3.8, 3.7, 3.7], "r²SCAN+rVV10": [-3.41, 0.0, 3.6, 3.7, 3.7], "optB88-vdW": [-2.87, 0.0, 3.8, 3.7, 3.7], "RPBE": [-1.73, 0.0, 3.8, 3.7, 3.7]}, {"step": "MoF5* → MoF4* + F*", "times": "1/2", "values": "as above"}, {"step": "MoF5* + F* → MoF6*", "times": "1/2", "values": "as above"}, {"step": "MoF6* → MoF6(g)", "times": "1/2", "values": "as above"}, {"step": "MoF4* → MoF4(g)", "times": "1/2", "rev-vdW-DF2": [2.98, 2.98, -12.3, -7.0, -3.2], "r²SCAN+rVV10": [3.36, 3.36, -16.3, -10.3, -6.1], "optB88-vdW": [3.02, 3.02, -12.7, -7.3, -3.5], "RPBE": [1.91, 1.91, -0.9, 2.4, 4.8], "log10_prefactor": 19.2}]}, "by_thermodynamics": {"about": "Each reactant's most favourable overall reaction by itself or with the film, whatever its rate, among the calculated solids and this network's gases, by rev-vdW-DF2's free energy at 300 °C.", "MoF5": {"reaction": "1.321 MoSi2(s) + MoF5(g) → 0.4643 Mo5Si3(s) + 5/4 SiF4(g)", "electronic energy, and free energy at 200, 300 and 400 °C with each gas at 1 bar, in eV": {"rev-vdW-DF2": [-5.12, -5.05, -5.04, -5.03], "r²SCAN+rVV10": [-5.42, -5.34, -5.33, -5.32], "optB88-vdW": [-5.24, -5.17, -5.16, -5.15], "RPBE": [-4.7, -4.63, -4.62, -4.61]}, "agreement": "The functionals agree on the sign at 300 °C, where they differ by up to 0.71 eV, or 14% of its mean size."}, "SiH4": {"reaction": "SiH4(g) → Si(s) + 2 H2(g)", "electronic energy, and free energy at 200, 300 and 400 °C with each gas at 1 bar, in eV": {"rev-vdW-DF2": [-0.24, -0.74, -0.84, -0.94], "r²SCAN+rVV10": [-0.18, -0.69, -0.78, -0.88], "optB88-vdW": [-0.2, -0.7, -0.8, -0.9], "RPBE": [0.0, -0.51, -0.6, -0.7]}, "agreement": "The functionals agree on the sign at 300 °C, where they differ by up to 0.24 eV, or 32% of its mean size."}}, "decomposition_in_the_gas": {"method": "Single points in Gaussian bases in our DFT code, on PBE0-D3(BJ) structures, for the single steps that a search with the learned potential OrbMol-v2 found likeliest. Saddles have transition-state theory's rates, and bonds that break without one a ceiling, from rejoining at every collision. The rates are for 10 Pa of the vapour in 100 Pa of N2, and are forward ones alone, so less is lost where the products rejoin. Surfaces, chains and routes of several steps aren't counted, and can be far faster. Against 5 measured rates of silanes' and aluminium alkyls' eliminations at high pressure, the rates were off by a mean factor of 18.1 in ωB97M-V, 19.8 in PBE0-D3(BJ) and 86.0 in r²SCAN-D4. As free-energy barriers, in ωB97M-V, 8 differences between them of over 0.2 eV (0.68 on average) were 29% off, and 100% had the right sign. So ωB97M-V missed our pass mark (tenfold, with differences under 50% off and 85% right in sign). No transition metal's rate was checked, nor the slowing at low pressure. These rates aren't in the simulation.", "MoF5": {"fastest_at_400_°C": "MoF5 → MoF4 + F", "log10 of a ceiling on the calculated channels' forward rate per second at 200, 300 and 400 °C": {"ωB97M-V": [-25.5, -18.1, -12.9], "PBE0-D3(BJ)": [-25.1, -17.8, -12.7], "r²SCAN-D4": [-29.7, -21.5, -15.8], "ωB97M(2)": [-26.7, -18.9, -13.6], "CCSD(T)": [-25.3, -17.9, -12.8]}, "notes_on_the_results": {"doubts": ["The splitting of Mo2F10 or Mo3F15 isn't counted as decomposition. In ωB97M-V, 0.483% of the formula units in 10 Pa are single MoF5 at 100 °C, and 100% at 400 °C. The total lacks their reactions with each other, and the oligomers' own channels."]}}, "SiH4": {"fastest_at_400_°C": "SiH4 → SiH2 + H2", "doubts": ["This molecule is one of the check's. At 837 °C and high pressure, ωB97M-V's rate for single molecules is 7.4 times too slow."], "log10 of the calculated channels' forward rate per second at 200, 300 and 400 °C": {"ωB97M-V": [-13.9, -9.4, -6.3], "PBE0-D3(BJ)": [-14.8, -10.2, -6.9], "r²SCAN-D4": [-15.2, -10.5, -7.2], "ωB97M(2)": [-14.9, -10.2, -7.0], "CCSD(T)": [-14.4, -9.8, -6.7]}}}}, "simulated_growth": {"about": "Simulated every 25 °C. Growth is the metal's atoms a nm² in the last cycle, and counts from 0.15. It's unlimited, as in chemical vapour deposition, if it's over 30 or if a dose of the precursor by itself still deposits over a quarter as much after 200 to 1,900 s of it, on the shared steps, which lack any traps or routes that this cycle's add. That deposit may then still be changing, by tenfold or more. What one reactant deposits otherwise is named at about that share, and etching is a net loss of the metal. Such rates assume an endless supply of gas. Self-limited growth needn't be saturated, since the cycle may clear the residues that stop a reactant by itself. A window is where growth is self-limited, the metal's share of the deposit is within 9 at.% of the film's, the precursor doesn't go on depositing with its residues, and no foreign solid is named. One is named only if it's favoured at the end of every dose (in unlimited growth, of the precursor's), among the elements and the incomplete set of compounds, nearly all binary, that were calculated. The face also has to hold over one atom a nm² of each of its foreign elements, even if only in whole ligands, so a solid may be favoured within a window too. Of several, the one that gains most for each of its atoms is named, though another may be more stable. All four functionals put every checked deposition from a halide, a carbonyl or RuO4 too far uphill, by about half of its enthalpy's mean size, so a lack of growth, or etching, may be false even where they agree.", "doubt": "Any metal from the precursor by itself grows at this compound face's rates, though it would soon cover the face, so such growth may be false. MoF4 leaves as fast as its vapour pressure in the model allows at 100 to 175 °C in rev-vdW-DF2; 200 to 275 °C in r²SCAN+rVV10; 150 to 275 °C in optB88-vdW. That rate is an upper bound, and the pressure can be several powers of ten off, so any etching, onset or end of growth there is unsure. Growth counts as self-limited at 525 to 650 °C in rev-vdW-DF2; 275 to 650 °C in r²SCAN+rVV10; 325 to 650 °C in optB88-vdW, though it's unlimited at a lower temperature. Only thresholds tell the two apart, so it may still rise in step with the dose. In rev-vdW-DF2 at 400 °C a dose converts or removes nearly all of the main solid in the one layer within reach, so with a deeper reach it might go on. Near or below the simulated amounts of F* and Si*, DFT's layers rebuild the face or react, so their saturation is unsure, and a real face may go on reacting.", "rev-vdW-DF2": {"°C": [100, 150, 200, 250, 300, 350, 400], "Mo in a cycle": [2100, 3100, 2000, 1200, 670, 260, 68], "Si in a cycle": [0, 0, 0.18, 4.4, 28, 110, 140], "Mo from the precursor alone": [2100, 3100, 2000, 1200, 660, 260, 58]}, "r²SCAN+rVV10": {"outcomes": {"50 to 100 °C": "no growth of MoSi2", "125 to 250 °C": "unlimited growth, off the film's composition", "275 °C": "self-limited growth, off the film's composition", "300 to 650 °C": "self-limited growth; a dose converts or removes nearly all of the main solid within reach, so the amounts may depend on that assumed depth"}, "°C": [100, 150, 200, 250, 300, 350, 400], "Mo in a cycle": [0.075, 1.7, 11, 14, 2.5, 2.9, 4.3], "Si in a cycle": [0, 0, 0.0052, 0.69, 3.7, 5.8, 8.5], "Mo from the precursor alone": [0.072, 1.7, 11, 13, 0, 0, 0], "at_100_°C_where_the_cycles_give_no_growth": {"left_on_each_nm2": {"F*": 17, "H*": 9.8, "SiF3*": 3.5}, "most_limiting_step": "MoF6* → MoF6(g), in the dose and purge of MoF5. Its barrier on the bare face is 3.16 eV. Made ten times faster both ways, it raises the growth a few cycles later from 0.075 to 0.55, the most of 10 tried that pile up no residue. Over the last 20 of 200 more cycles the mean growth is 0.55 with that haste, and 0.074 without."}}, "optB88-vdW": {"outcomes": {"50 to 275 °C": "unlimited growth, off the film's composition", "300 °C": "unlimited growth, off the film's composition; a dose converts or removes nearly all of the main solid within reach, so the amounts may depend on that assumed depth", "325 to 650 °C": "self-limited growth; a dose converts or removes nearly all of the main solid within reach, so the amounts may depend on that assumed depth"}, "°C": [100, 150, 200, 250, 300, 350, 400], "Mo in a cycle": [160, 760, 640, 310, 4.7, 6.3, 8.6], "Si in a cycle": [0, 0, 0.016, 0.95, 4.1, 13, 17], "Mo from the precursor alone": [160, 760, 640, 310, 2.2, 0.59, 0.44]}, "RPBE": {"outcomes": {"50 to 375 °C": "no growth of MoSi2", "400 to 475 °C": "etching", "500 to 650 °C": "etching; a dose converts or removes nearly all of the main solid within reach, so the amounts may depend on that assumed depth"}, "°C": [100, 150, 200, 250, 300, 350, 400], "Mo in a cycle": [0, 0, 0, 0, 0, -0.021, -0.26], "Si in a cycle": [0, -0.023, -0.026, -0.006, 0, -0.042, -0.52], "Mo from the precursor alone": [0, 0, 0, 0, 0, -0.01, "etches all within reach"], "still_changing_in_the_last_cycle": "150 and 250 °C", "where_the_film_loses_almost_only_Si,_which_can't_last": "125 and 200 to 225 °C", "at_375_°C_where_the_cycles_give_no_growth": {"left_on_each_nm2": {"F*": 7.5, "H*": 0.36, "MoF*": 0.26, "SiF3*": 0.057}}}, "rev-vdW-DF2, if every adsorbate crowds every other": {"50 to 600 °C": "unlimited growth, off the film's composition", "625 °C": "etching", "650 °C": "etching; a dose converts or removes nearly all of the main solid within reach, so the amounts may depend on that assumed depth"}, "rev-vdW-DF2, if a metal atom can join or leave the film with one halogen, as at a kink": {"50 to 350 °C": "unlimited growth, off the film's composition", "375 °C": "unlimited growth", "400 to 500 °C": "unlimited growth; a dose converts or removes nearly all of the main solid within reach, so the amounts may depend on that assumed depth", "525 to 650 °C": "self-limited growth; a dose converts or removes nearly all of the main solid within reach, so the amounts may depend on that assumed depth"}}, "one_simulated_cycle": {"about": "Cycle 100 of rev-vdW-DF2's simulation at 50 °C, on each nm². Only the largest amounts are given.", "doses": [{"dose": "MoF5", "gases_given_off_less_taken_up": {"MoF6(g)": 160, "MoF5(g)": -120, "[MoF5]2(g)": -36, "[MoF5]3(g)": -0.33}, "left_after_its_purge": {"F*": 12, "H*": 9.8, "SiF3*": 1.8}, "change_in_solids": {"Mo(s)": 32}}, {"dose": "SiH4", "gases_given_off_less_taken_up": {}, "left_after_its_purge": {"F*": 12, "H*": 9.8, "SiF3*": 1.8}, "change_in_solids": {}}]}, "simulated_window_up_to_400_°C": {"rev-vdW-DF2": "none", "r²SCAN+rVV10": "300 to 400 °C", "optB88-vdW": "325 to 400 °C", "RPBE": "none", "agreement": "The functionals disagree on whether there is one.", "rev-vdW-DF2, if every adsorbate crowds every other": "none", "rev-vdW-DF2, if a metal atom can join or leave the film with one halogen, as at a kink": "none", "self-limited growth, without the window's other conditions": {"rev-vdW-DF2": "none", "r²SCAN+rVV10": "275 to 400 °C", "optB88-vdW": "325 to 400 °C", "RPBE": "none"}}}